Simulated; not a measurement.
{"formula": "Rb2KTiBr6", "space_group": "Pmmn", "property": "Bader charges", "method": {"name": "r²SCAN+U+rVV10 (U = 1.4 eV on Ti), with Bader's analysis of the density", "program": "our DFT code", "known_error": "In our tests on over 100 crystals, our DFT code's and VASP's mean charges of an element differed by 0.01 e in the median, and by about 0.3 e at most, in perchlorates, where our DFT code's match a calculation with all the electrons."}, "notes": ["A Bader charge is not an oxidation state: in a salt it's usually smaller, and in an alloy it also counts how the atoms share the space.", "Our own script averages the atoms' charges, and gives any maximum of the density on a bond between two like atoms of a non-metal or metalloid to those atoms.", "The remaining notes are on the crystal's structure and ground state.", "In our tests on five chlorides and bromides, the gap in r²SCAN with a U was up to 1.5 eV too narrow.", "r²SCAN+U+rVV10 can choose the wrong magnetic order, or give one to a crystal that really has none.", "A U can give moments to a compound with one d electron that really has none, as it does the metal SrVO₃, and VO₂, whose ions really pair."], "caution": "The crystal's structure or ground state is in some doubt; see the notes after the results.", "structure": {"origin_choice": 2, "cell": {"a": 7.543, "b": 11.249, "c": 8.529}, "sites": [["Rb", "4e", 0.25, 0.0285, 0.1955], ["K", "2a", 0.25, 0.25, 0.7043], ["Ti", "2b", 0.25, 0.75, 0.7892], ["Br", "4e", 0.25, 0.5185, 0.7897], ["Br", "4f", 0.5057, 0.25, 0.4203], ["Br", "4f", 0.5141, 0.25, 0.9893]], "relaxed_in": "r²SCAN+U+rVV10 (U = 1.4 eV on Ti)", "starting_structure": "a calculated one from the Alexandria database"}, "values": {"mean_charges_e": {"Rb": 0.88, "K": 0.83, "Ti": 1.82, "Br": -0.74}, "mean_basin_volumes_Å3": {"Rb": 30.2, "K": 20.6, "Ti": 10.2, "Br": 40.7}}, "ground_state": {"method": "r²SCAN+U+rVV10", "program": "our DFT code", "energy_above_hull_meV_per_atom": 38, "magnetic_order": "ferromagnetic", "kind_of_order_is_decided_in_this_method": false}, "notes_on_the_results": {"notes": ["The basins leave out 7% of the cell, where the density is under 0.001 electrons per bohr³.", "The remaining notes are on the crystal's structure and ground state.", "The magnetic order is undecided, since the lowest states are too close to rank with confidence. The spins lie 7.5 Å or more apart and hardly couple, so they would be paramagnetic at all but the lowest temperatures.", "The gap depends on the order: in r²SCAN+U+rVV10 and on the same k-points, another state, with opposed spins and no net moment, has a gap that is 0.13 eV wider."]}, "run_times": {"this_property": ["Our DFT code, r²SCAN+U+rVV10 single point with Bader charges (20 atoms, 72 k-points, spin-polarised): 69 s on 16 vCPUs (Intel Xeon)."]}}